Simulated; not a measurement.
{"formula": "Pt2Cu2ZnGa2", "space_group": "C2/m", "property": "plasma frequency and Fermi velocity", "method": {"name": "r²SCAN", "program": "The DFT code and BoltzTraP2 26.3.1", "known_error": "In our tests on 28 metals, its plasma frequencies missed the measured ones by 13% in the median and were mostly too high, most of all in the magnets Fe and FeSn, at 1.7 and 2.6 times the measured."}, "notes": ["BoltzTraP2 interpolated the bands from 580 irreducible k-points. The sums over the Fermi surface are at 300 K, without spin–orbit coupling. The plasma frequency is Drude's, unscreened. All electrons are taken to have one mean free path λ, which isn't calculated. Correlations that make electrons heavier are left out."], "values": {"plasma_frequency_eV": 6.28, "rms_fermi_velocity_1e5_m_per_s": 10.0, "resistivity_times_mean_free_path_1e-16_ohm_m2": 13.2, "lowest_plasma_frequency_eV": 4.57, "highest_plasma_frequency_eV": 7.83, "resistivity_times_mean_free_path_along_best_axis_1e-16_ohm_m2": 8.75, "resistivity_times_mean_free_path_along_worst_axis_1e-16_ohm_m2": 22.1}, "structure": {"cell": {"a": 7.96, "b": 3.857, "c": 6.4, "beta": 100.98}, "sites": [["Pt", "4i", 0.283, 0, 0.841], ["Cu", "4i", 0.1367, 0, 0.4239], ["Zn", "2a", 0, 0, 0], ["Ga", "4i", 0.4224, 0, 0.2853]], "relaxed_in": "r²SCAN", "starting_structure": "a calculated one from the Alexandria database"}, "ground_state": {"method": "r²SCAN", "program": "dft", "energy_above_hull_meV_per_atom": 62, "magnetic_order": "none"}, "notes_on_the_results": {"notes": ["The plasma frequency is 7.83 eV at 2° from a, 6.00 along b and 4.57 at 2° from the normal to the ab plane, with a root mean square of 6.28. On their own k-mesh, these sums have 0.21 states per eV and atom at the Fermi level.", "The resistivity times λ is 8.75 × 10⁻¹⁶ Ω m² at 2° from a, 14.7 along b and 22.1 at 2° from the normal to the ab plane, with a harmonic mean of 13.2."]}, "run_times": {"this_property": ["r²SCAN single point with band energies, 3 runs (7 atoms, 450 k-points): from 12 s (bands at 218 k-points) to 15 s (bands at 320 k-points) on 16 vCPUs (AMD EPYC), summing to 39 s.", "BoltzTraP2, band interpolation and Boltzmann transport, 2 runs (7 atoms, 5 bands): 11 s (218 irreducible k-points) and 13 s (580 irreducible k-points) on 4 vCPUs (AMD EPYC).", "Together these used 12 vCPU-minutes."]}}